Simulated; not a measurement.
{"formula": "Co2AlSi2", "space_group": "P-3m1", "property": "dilute substitutional solute", "of": {"solute": "Ti"}, "method": {"name": "r²SCAN supercell, relaxed in a fixed cell and corrected for its strain", "program": "dft", "known_error": "In pure non-magnetic metals, plain r²SCAN missed 22 measured heats of solution by 0.13 eV on average and up to 0.5, 32 changes of volume by 0.6 Å³ and up to 3.8, with transition metals' the worst, and 18 bindings with a vacancy by 0.07 eV and up to 0.2, and all three heats at saturation were 0.3 to 0.7 eV too high; no compound was checked."}, "notes": ["One atom of Ti took the place of one of Al or Si or Co in a supercell of 70 atoms that repeats every 10.0 Å, and the atoms were relaxed in the fixed cell. Each of three unlike sites was calculated.", "The remaining notes are on the crystal's structure and ground state.", "A real form can lie above another if it is made at high pressure or temperature. DFT can also misrank two forms, as r²SCAN puts rutile above anatase, and hcp Co above bcc.", "r²SCAN puts the magnetic metals Cr, Fe and Co too low in energy beside many of their compounds, so one that has been made can seem unstable, most of all where that element is among its competing phases."], "values": {"replaces": "Al", "heat_of_solution_from_its_element_eV": -0.34, "chemical_potential_of_the_replaced_atom_for_that_heat_from_its_element_eV": -0.3, "heat_of_solution_at_saturation_eV": 1.15, "change_of_volume_Å3_per_solute_atom": 3.1}, "structure": {"cell": {"a": 3.894, "c": 4.583}, "sites": [["Co", "2d", "1/3", "2/3", 0.1618], ["Al", "1a", 0, 0, 0], ["Si", "2d", "1/3", "2/3", 0.6519]], "relaxed_in": "r²SCAN", "starting_structure": "a calculated one from the Materials Project"}, "ground_state": {"method": "r²SCAN", "program": "dft", "energy_above_hull_meV_per_atom": 31, "magnetic_order": "none"}, "notes_on_the_results": {"notes": ["Its heat of solution on Al is −0.34 eV, counted from ω-Ti (space group P6/mmm, lower in r²SCAN than its usual form), so dissolving it gives off heat. That is for the growth of the host that favours the solute most, with a chemical potential, counted from the element at 0 K, of −0.30 eV for Al, in equilibrium with solid CoSi₂ from the Materials Project, solid Co₆Al₅Si from Alexandria and solid Co₂Al₃Si (structure by analogy). The heat would be −0.19 eV on Si and 0.21 eV on Co, in the growth that favours each. At saturation the heat on Al is 1.15 eV, with chemical potentials, counted from the elements at 0 K, of −1.49 eV for Ti and −0.30 eV for Al, in equilibrium with solid CoSi₂ from the Materials Project, solid Co₆Al₅Si from Alexandria, solid Co₂Al₃Si (structure by analogy) and solid Ti₄Co₄Si₇ from the Materials Project. That heat depends on how stable solid Co₆Al₅Si and solid Co₂Al₃Si really are, for which only a predicted structure was used. The higher the heat at saturation, the less dissolves.", "With the Ti on Al, relaxing moves the nearest atoms: 6 Co by 0.01 Å outwards; 6 Si by 0.02 Å outwards. The Ti stays on the site, and as nearest neighbours has 6 Co at 2.37 Å and 6 Si at 2.77 Å. By the cell's stress and the host's bulk modulus, each atom of Ti would swell the crystal by 3.1 Å³, or 26% of a mean atom's volume. The Ti has next to no moment.", "On Si the Ti would change the volume by +5.9 Å³, and has 5 Co at 2.26 to 2.47 Å and 3 Si at 2.66 Å. On Co it would change the volume by +9.1 Å³, ends 2.71 Å off the site, and has 6 Si at 2.50 to 2.54 Å, 5 Co at 2.64 to 2.68 Å and 2 Al at 2.67 Å.", "No site between the atoms was calculated. Each cell was relaxed again after the Ti had been pushed 0.3 Å off its place, so that no symmetry could hold it. That gained no more than 0.02 eV. A lower form may still have been missed. Zero-point motion and the entropy of vibrations are left out.", "The remaining notes are on the crystal's structure and ground state.", "The crystal lies 31 meV per atom above another structure of this formula, one from our own calculations in space group P3m1."]}, "run_times": {"this_property": ["Choice of a supercell: 3 s on 16 vCPUs (AMD EPYC).", "r²SCAN single point (5 atoms, 2,520 k-points): 24 s on 4 vCPUs (AMD EPYC).", "r²SCAN single point, 2 runs (5 atoms, 2,520 k-points): 43 s each on 4 vCPUs (AMD EPYC).", "r²SCAN single point, 6 runs (70 atoms): from 68 s (3×3×3 k-mesh, spin-polarised) to 5.8 min (180 k-points) on 16 vCPUs (AMD EPYC), summing to 19 min.", "r²SCAN relaxation in a fixed cell, 9 runs (70 atoms, 3×3×3 k-mesh): from 42 s (4 steps) to 5.6 min (22 steps) on 16 vCPUs (AMD EPYC), summing to 15 min.", "Together these used 9.1 vCPU-hours.", "Its runs, timed or not, include those on the perfect crystal, but not any shared ones behind its elements' energies and its competing phases."]}}